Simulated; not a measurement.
{"formula": "GdRh2", "space_group": "Fd-3m", "property": "surface energy and work function", "of": {"face": "(3 1 1)", "terminations": ["Rh, with Gd at 0.85 Å beneath it as cut", "Gd, with 3 Rh at 0.28 Å beneath it as cut"]}, "method": {"name": "r²SCAN on a slab", "program": "dft", "known_error": "In our r²SCAN tests on four faces of Fe and Ni, work functions were 0.25 to 1.0 eV too low, and Fe's mean surface energy matched measurement; other magnets' are untested."}, "notes": ["The slab was started in the crystal's magnetic order, and no other was tried at the face.", "The surface stress is rough: in our test on one face of a metal, it went from 0.8 to 1.9 N/m with the mesh and the thickness.", "The moments are sizes, for each element's outermost atoms, however deep those lie. Each is within a sphere whose radius is about 0.4 of its atom's shortest bond, so a change in that bond at the face changes the value by that alone.", "The cut breaks 32.0 Gd–Rh (3.12 Å), 14.9 Rh–Rh (2.66 Å) and 6.4 Gd–Gd (3.26 Å) bonds per nm², for the two new faces together.", "The slab's two sides differ, so its energy and stress are their means, and any pair of numbers is in the order of the terminations.", "The slab is bare and stoichiometric. A learned potential (PET-OMat, with Tb for Gd) chose its cut and starting positions, from which r²SCAN relaxed it, with its middle held. A reconstruction may have been missed, and no other thickness was tried.", "The remaining notes are on the crystal's structure and ground state.", "r²SCAN can choose the wrong magnetic order in a metal."], "structure": {"origin_choice": 2, "cell": {"a": 7.523}, "sites": [["Gd", "8a", 0.125, 0.125, 0.125], ["Rh", "16d", 0.5, 0.5, 0.5]], "relaxed_in": "r²SCAN", "starting_structure": "a calculated one from the Materials Project", "slab": {"atoms": 30, "thickness_A": 11.3, "surface_cell": {"a": 5.32, "b": 9.21, "gamma": 106.8}}}, "values": {"mean_surface_energy_J_per_m2": 1.87, "work_function_eV": [3.85, 3.63], "mean_tensile_surface_stress_averaged_over_directions_N_per_m": 2.3, "outer_atoms_move_out_from_slab_middle_A": [{"Rh": -0.26}, {"Gd": -0.04}], "moment_within_spheres_of_topmost_atoms_μB": [{"Gd": 7.11}, {"Gd": 7.16}], "their_moment_within_spheres_in_the_crystal_μB": [{"Gd": 7.13}, {"Gd": 7.13}]}, "ground_state": {"method": "r²SCAN", "program": "dft", "energy_above_hull_meV_per_atom": 0, "magnetic_order": "ferromagnetic"}, "notes_on_the_results": {"notes": ["Another cut of this face gives 1.86 J/m²."]}, "run_times": {"this_property": ["The learned potential PET-OMat, first guess at the structure, which DFT may not use (6 atoms): 8 s on 4 vCPUs (AMD EPYC).", "The learned potential PET-OMat, screening and relaxations of candidate slabs, 3 runs (at most 96 atoms): from 52 s (1 face) to 91 s (7 faces) on 16 vCPUs (AMD EPYC), summing to 3.4 min.", "r²SCAN relaxation in a fixed cell, 8 runs (spin-polarised, cell with vacuum): from 33 s (18 atoms, 49 k-points, 4 steps) to 4.1 min (60 atoms, 21 k-points, 5 steps) on 16 vCPUs (AMD EPYC), summing to 18 min.", "r²SCAN single point, 12 runs (spin-polarised): from 39 s (18 atoms, 121 k-points, cell with vacuum) to 5.7 min (60 atoms, 44 k-points, cell with vacuum) on 16 vCPUs (AMD EPYC), summing to 34 min.", "r²SCAN single point, 3 runs (6 atoms, spin-polarised): from 1.7 min (1,815 k-points) to 3.0 min (1,914 k-points) on 4 vCPUs (AMD EPYC), summing to 6.8 min.", "Together these used 15 vCPU-hours.", "These runs were for 8 cuts of its faces together."]}}